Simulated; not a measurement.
{"material": "amorphous Sb₅₉S₂₉Te₁₂", "family": "selector and phase-change alloys", "design": {"base": "Sb", "second": "S", "second_percent": 29, "third": "Te", "third_percent": 12, "fourth": null, "fourth_percent": 0}, "nominal_atomic_percent": {"S": 29.0, "Sb": 59.0, "Te": 12.0}, "method": "A learned potential (a NEP) cooled 6 melts of about 100 atoms (starting temperature 1200 K) at 0.7 to 2.1 K/ps, under 0.3 GPa, and another, PET-MAD, annealed them. r²SCAN+rVV10 then relaxed each glass's atoms and volume at 0 K. The melts were cooled under a load, which was chosen to bring six trial glasses near their measured densities. So fast a quench leaves more disorder than a real glass has, and the composition may really crystallise or unmix. The cells were relaxed in r²SCAN+rVV10 at one k-point, without spin, first by VASP and then more tightly by our DFT code, which moved a cell's atoms by up to 0.10 Å. The density, the neighbours, the spectrum and HSE06's levels are our DFT code's, of the cells as it left them. The moduli, the formation energy and any dielectric constant are VASP's, of the cells as VASP had left them. A cell counts as relaxed if no force is over 0.15 eV/Å. A learned potential proposes how the ions follow a strain or a field, and directions in which it slides are pinned. That can leave one cell's modulus a fifth too high. The moduli are Voigt's averages, an upper bound. Neighbours are counted within 0.4 Å of the sum of their covalent radii but not across four-membered rings, and their means are over the atoms. The mean bond length averages each kind of bond's median. The formation energy is from the elements' crystals and molecules, whose runs had their own cutoff and k-meshes, with no correction. The electrons' responses are plain r²SCAN's. The spectrum is our DFT code's, of independent electrons on a 2×2×2 mesh, with the empty bands raised by HSE06's shift. Tauc's line is fitted where α is 100,000 to 400,000 per cm. The index is at 1550 nm, from that spectrum alone. The index leaves out the defects' absorption, below the Tauc gap or under 0.25 eV in r²SCAN. A nearly gapless cell's index can be a fifth from the others'. In plain r²SCAN the mean gap of the cells is 0.45 eV at Γ, but 0.22 eV on the spectrum's mesh, so a gap at Γ can overstate a cell's band gap.", "check_against_measurements": {"summary": "Against measurements on chalcogenide films and glasses, this method's mean error, and its root-mean-square error in a change, were: density 3% low and 4% (32 cases, and 1 with no value); Young's modulus 14% low and 20% (32 cases); index 7% high and 11% (18 cases); dielectric constant κ 4% high and 24% (8 cases, and 2 with no value); Tauc gap 22% low and 29% (27 cases). Over amorphous materials of all sorts, they were 1% high and 2% for 50 bond lengths, and 1% high and 13% for 53 coordination numbers. Between like materials the Tauc gap did no better than predicting no change. There were too few cases to judge dielectric constant κ. No formation energy or thermal conductivity was compared. The check didn't have our DFT code's relaxation, spectra and levels, so the errors with those are untested.", "properties": {"density": {"bar": "met", "least_change_taken_as_resolved": "10%"}, "Young's modulus": {"bar": "missed, with an error in a change of 20%, against a bar of 13% and 44% for predicting no change", "least_change_taken_as_resolved": "22%"}, "refractive index": {"bar": "missed, with an error in a change of 11%, against a bar of 3.5% and 22% for predicting no change", "least_change_taken_as_resolved": "13%"}, "mean bond length": {"bar": "missed, with an error in a change of 2.7% among films, against a bar of 2% and 22% for predicting no change", "least_change_taken_as_resolved": "4%"}, "mean coordination number": {"bar": "missed, with an error in a change of 13% (15% among films), against a bar of 10% and 69% for predicting no change", "least_change_taken_as_resolved": "17%"}}, "failed": {"Tauc gap, between like materials": "an error in a change of 29%, against a bar of 9% and 24% for predicting no change"}}, "density_g_per_cm3": {"mean": 5.229, "standard_error": 0.011, "cells": 6}, "youngs_modulus_gpa": null, "refractive_index": {"mean": 4.479, "standard_error": 0.092, "cells": 6}, "tauc_gap_ev": {"mean": 0.584, "standard_error": 0.057, "cells": 6}, "mean_coordination": {"mean": 2.723, "standard_error": 0.016, "cells": 6}, "mean_bond_length_angstrom": {"mean": 2.721, "standard_error": 0.003, "cells": 6}, "formation_energy_ev_per_atom": {"mean": -0.039, "standard_error": 0.003, "cells": 6}, "reuss_lower_bound_on_youngs_modulus_gpa": null, "neighbours": {"S": {"Sb": {"number": 2.063, "median_distance_angstrom": 2.494}}, "Sb": {"S": {"number": 1.014, "median_distance_angstrom": 2.494}, "Sb": {"number": 1.723, "median_distance_angstrom": 2.914}, "Te": {"number": 0.432, "median_distance_angstrom": 2.871}}, "Te": {"Sb": {"number": 2.125, "median_distance_angstrom": 2.871}}}, "spectrum": {"note": "Near and below the gap it includes the defect states that so fast a quench leaves. There one cell's transition can dominate, and so coarse a mesh can exaggerate it. Points that those lowest transitions dominate are left out.", "photon_energy_ev": [0.1, 1.1, 1.6, 2.1, 2.6, 3.1, 3.6], "epsilon_2": [0.0, 7.196, 11.846, 15.279, 17.133, 17.075, 15.609]}, "each_cells_hse06_gap_between_levels_at_gamma_ev": [0.491, 0.584, 0.657, 0.526, 0.897, 0.721], "hse06_shift_of_the_spectrum_ev": 0.26, "each_cells_refractive_index": [4.582, 4.753, 4.471, 4.634, 4.166, 4.266], "notes_on_the_results": {"why_null": "Values of youngs_modulus_gpa and reuss_lower_bound_on_youngs_modulus_gpa that aren't known to be sound are left out.", "remarks": ["1 of the 6 melts showed Bragg peaks at first, and ended amorphous only when cooled again, faster.", "Cell 1 gave no response to a field. The electrons didn't reach self-consistency.", "Cell 2 gave no response to a field. As VASP had left it, its gap in r²SCAN is under 0.25 eV, which is too narrow for a finite field.", "Cell 3 gave no response to a field. The electrons didn't reach self-consistency.", "Cell 4 gave no response to a field. As VASP had left it, its gap in r²SCAN is under 0.25 eV on the spectrum's finer mesh, which is too narrow for a finite field, and its response is left out.", "HSE06's highest filled and lowest empty levels at Γ may be a defect's.", "HSE06's shift is how much further apart it puts the six levels on each side of the gap, on average, than r²SCAN does.", "Tauc's line is fitted to the cells' mean r²SCAN spectrum of independent electrons, raised by HSE06's shift, where α is 100,000 to 400,000 cm⁻¹.", "The cells that have a spectrum have a mean density of 5.229 g/cm³.", "These cells' mean spectrum absorbs at the index's wavelength (α is about 50,000 cm⁻¹), so that figure is the real part."]}, "run_times": ["melt and quench on a learned NEP in LAMMPS, and an anneal on PET-MAD-S 1.6, 6 runs (99 to 101 atoms): 964 to 1,378 s each on 4 vCPUs (AMD EPYC).", "r²SCAN+rVV10 relaxation in our DFT code, 6 runs (99 to 101 atoms): 47 to 150 s each on 8 vCPUs (AMD EPYC, Intel Xeon).", "r²SCAN optical spectrum and HSE06 levels in our DFT code, 6 runs (99 to 101 atoms): 109 to 281 s each on 16 vCPUs (AMD EPYC)."]}